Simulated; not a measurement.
{"formula": "GaCr3VSe8", "space_group": "R3m", "property": "electric field gradients and quadrupole couplings", "method": {"name": "r²SCAN", "program": "dft", "known_error": "In our tests on 74 crystals, none a known magnet or with a U, 83 quadrupole couplings lay typically 10% from the measured ones, but small ones can be far off, and in four salts with nearly degenerate d orbitals Fe's Mössbauer splittings were mostly 1.6 to 3 times too large."}, "notes": ["The gradients are for atoms at rest. Vzz is the tensor's principal value of largest size. A coupling is the size of eQVzz/h, for the isotope's tabulated quadrupole moment Q (Stone, IAEA, INDC(NDS)-0833, 2021). A site's number counts its element's sites in the structure's order.", "The gradients are those of the magnetic state, whose order, uneven filling of the orbitals or slight distortion can give a site a gradient or an asymmetry that the structure's symmetry forbids. Where it makes a site's atoms differ, the largest is given. An NQR line leaves out the hyperfine field of that order, which would split it.", "The remaining notes are on the crystal's structure and ground state.", "Without a U, r²SCAN can turn an insulating sulfide or selenide with moments into a metal, as r²SCAN did GaV₄S₈ in our tests, though most such metals had no gap in HSE06 either.", "r²SCAN can give a metal moments that are too large, or that the real one lacks, and can choose the wrong order."], "caution": "Some of these results are doubtful; see the notes after them.", "values": {"sites": {"Ga": {"Vzz_1e21_V_per_m2": 0.05, "asymmetry": 0.0, "Vzz_axis": "along c (towards a neighbouring Se)", "isotope": "69Ga", "quadrupole_coupling_size_MHz": 0.188, "highest_NQR_line_MHz": 0.094}, "Cr": {"Vzz_1e21_V_per_m2": -0.93, "asymmetry": 0.86, "isotope": "53Cr", "quadrupole_coupling_size_MHz": 3.39, "highest_NQR_line_MHz": 1.89}, "V": {"Vzz_1e21_V_per_m2": 1.86, "asymmetry": 0.0, "isotope": "51V", "quadrupole_coupling_size_MHz": 2.33, "highest_NQR_line_MHz": 0.5}, "Se1": {"Vzz_1e21_V_per_m2": -5.08, "asymmetry": 0.0}, "Se2": {"Vzz_1e21_V_per_m2": 16.4, "asymmetry": 0.0}, "Se3": {"Vzz_1e21_V_per_m2": 16.0, "asymmetry": 0.14}, "Se4": {"Vzz_1e21_V_per_m2": -8.76, "asymmetry": 0.06}}}, "structure": {"cell": {"a": 7.368, "c": 17.871}, "sites": [["Ga", "3a", 0, 0, 0], ["Cr", "9b", 0.1573, 0.8427, 0.4585], ["V", "3a", 0, 0, 0.6046], ["Se", "3a", 0, 0, 0.3775], ["Se", "3a", 0, 0, 0.8647], ["Se", "9b", 0.1518, 0.8482, 0.708], ["Se", "9b", 0.1684, 0.8316, 0.2035]], "relaxed_in": "r²SCAN", "starting_structure": "a calculated one from the Materials Project"}, "ground_state": {"method": "r²SCAN", "program": "dft", "energy_above_hull_meV_per_atom": 10, "magnetic_order": "ferromagnetic"}, "notes_on_the_results": {"notes": ["By Löwdin's projections, Ga's p orbital along the axis of Vzz holds 0.56 electrons, and the two across it 0.56 each on average. These counts move charge from anions to cations, so they compare only between sites with like neighbours, and to about 0.03 electron. In our tests an imbalance of under 0.2 electron followed the gradient poorly.", "At Cr, V, Se1, Se2, Se3 and Se4, a coarser mesh of k-points may change the gradient by up to a quarter, or by 0.04 × 10²¹ V/m² where it is small.", "Where the asymmetry is near 1, Vzz's sign and axis say little.", "The remaining notes are on the crystal's structure and ground state.", "The gap depends on the magnetic order: on the k-points of the final runs in r²SCAN, an order with opposed spins at +12.8 meV per Cr or V atom has a gap of about 0.4 eV, where the given order has none.", "The V ions lie on a symmetry axis and, by a rough count from the net moment, may have their d level partly filled, and no run started from a Jahn–Teller distortion that alternates from ion to ion. So r²SCAN could have missed a gap that needs such a distortion, or an order of the orbitals or charges."]}, "run_times": {"this_property": ["r²SCAN single point with electric field gradients, 2 runs (13 atoms, spin-polarised): 47 s (7×7×7 k-mesh) and 1.8 min (9×9×9 k-mesh) on 16 vCPUs (AMD EPYC).", "r²SCAN single point (13 atoms, 400 k-points, spin-polarised): 63 s on 16 vCPUs (AMD EPYC).", "Together these used 57 vCPU-minutes."]}}